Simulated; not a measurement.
{"formula": "CaRh2Sn", "space_group": "P4/mmm", "property": "optical response and colour of a metal", "method": {"name": "r²SCAN", "program": "dft", "known_error": "In our tests on 21 metals, its reflectance near 633 nm missed the measured one by 4 percentage points in the median, but by 19 to 28 in copper, TiN and AuAl₂, and in an earlier test by 38 in VN."}, "notes": ["The spectrum is that of independent particles, without local fields or spin–orbit coupling. The free electrons' damping isn't calculated, but taken as 0.1 eV. The transitions between bands are smeared by 0.1 eV, and their lifetimes, which would smooth peaks and dips, are left out.", "A reflectance is a flat surface's at normal incidence, and the colour is that of its mirror reflection in daylight. They and ε are means over polarisations. The film is free-standing and has that mean ε, and the sunlight is AM1.5G. The sphere is far smaller than the wavelength, and a value for a range is a mean over photon energy. The dip is the lowest clear local minimum from 390 to 750 nm, and its place is only rough.", "The lowest plasmon is taken as the first energy at which ε₁ rises through zero with an ε₂ under 2, or under 5 if that zero is sharp. The strongest peak of energy loss can lie far higher. Over 8 eV ε₁ often grazes zero, so the plasmon can be many eV wide, and another zero could have counted. Its energy hasn't been tested against measurement."], "caution": "The crystal's structure or ground state is in some doubt; see the notes after the results.", "values": {"unscreened_plasma_energy_of_free_electrons_eV": 3.14, "least_unscreened_plasma_energy_over_polarisations_eV": 2.83, "polarisation_of_plasmon_and_onset": "along c", "lowest_plasmon_eV": 11.37, "interband_onset_eV": null, "reflectance_percent": {"450 nm": 46, "550 nm": 60, "633 nm": 55, "650 nm": 54}, "permittivity_at_633_nm": {"ε1": 0.93, "ε2": 22}, "dip_in_reflectance": {"wavelength_nm": 660, "reflectance_percent": 54}, "interband_ε2": {"0.5 eV": 27, "0.75 eV": 45, "1 eV": 44, "1.25 eV": 30, "1.5 eV": 26, "2 eV": 23, "3 eV": 8.2, "5 eV": 9.3}, "colour_CIELAB": {"L*": 81, "a*": -6, "b*": 11, "C*": 13}, "sunlight_absorbed_by_an_opaque_piece_percent": 44, "daylight_through_a_10_nm_film_percent": 24, "width_of_hyperbolic_range_eV": 0.0, "absorption_of_a_small_sphere_in_water_um2_per_um3": {"400 to 700 nm": 20, "700 to 1350 nm": 4.9}, "mean_interband_ε2_from_800_to_2500_nm": 36}, "structure": {"cell": {"a": 4.496, "c": 3.452}, "sites": [["Ca", "1a", 0, 0, 0], ["Rh", "2e", 0, 0.5, 0.5], ["Sn", "1c", 0.5, 0.5, 0]], "relaxed_in": "r²SCAN", "starting_structure": "a calculated one from the Open Quantum Materials Database"}, "ground_state": {"method": "r²SCAN", "program": "dft", "energy_above_hull_meV_per_atom": 49, "magnetic_order": "none"}, "notes_on_the_results": {"notes": ["The free electrons' plasma energy is 3.14 eV (2.8 across c and 3.7 along c). The plasmon is given for light polarised along c, where the crystal conducts best. That polarisation's ε₁ first rises through zero at 0.48 eV, but with an ε₂ of 42 that is too damped to count as a plasmon. The lowest zero that is sharp, or has little loss, is the plasmon at 11.37 eV.", "Up to 8 eV, the mean ε₂ of the transitions between bands has a local peak of 53 at 0.9 eV. For light polarised along c, the ε₂ of the transitions between bands is already over 1 at 0.3 eV, the lowest energy that is looked at, so no onset is given. A clear window, in which it stays under 1 just above the plasmon, is looked for only where the plasmon lies under 5 eV.", "At 633 nm, by axis, ε is −1.4 + 24i across c and 5.6 + 19i along c. Depending on the polarisation, it reflects 58% across c and 49% along c, a contrast of 8 points by the unrounded values.", "The absorption of a small sphere of it in water has no strong, clear peak between 0.5 and 5 eV, but rises to 48 μm² per μm³ by 5 eV. The sphere's plasmon needs ε₁ near −3.5 and a small ε₂.", "From 1.53 eV to 2.20 eV, ε₁ is negative for one polarisation and positive for another, and that is the widest of several such stretches. But to count as hyperbolic it has to be larger in size than ε₂ in both, and no such range is 0.05 eV wide. Within that stretch it comes nearest at 2.06 eV, where ε is −4.6 + 24i across c and 4.1 + 22i along c.", "The remaining notes are on the crystal's structure and ground state.", "Another structure of this formula, one built by analogy with a form of CaRh₂Si, in space group P6_3/mmc, lies 41 meV per atom below the crystal."]}, "run_times": {"this_property": ["r²SCAN single point with independent-particle optics (4 atoms, 800 k-points, 200-point k-mesh for the optics, 67 bands, k·p interpolation between the k-points): 29 s on 4 vCPUs (Intel Xeon)."]}}